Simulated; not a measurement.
{"formula": "ScTaB3", "space_group": "Cmcm", "property": "relaxed structure and formation energy", "method": {"name": "r²SCAN", "program": "dft", "known_error": "On alloys and other crystals with few anions or none in our tests, it missed measured formation enthalpies by 0.05 eV per atom and volumes by 1.5% on average. Its competing phases and elements may have used one too. Put on one zero, their energies agreed within 0.13 meV per atom in nine of ten, but about one magnetic run in fifty ended in another state."}, "notes": ["A learned potential took the relaxation's first steps, and DFT finished it. No distortion of lower symmetry was looked for, except any that an order of spins or orbitals brings, so the crystal may be unstable against one.", "The values with spin–orbit coupling rest on a further run, with no atom moved. All the others leave it out.", "The hull is built from a list of measured and predicted phases of these elements, in the same method. Most of those were relaxed by a learned potential and then loosely by DFT, which in a few left the potential's cell as it was.", "In our tests the cohesive energies of 22 transition metals missed by 0.4 eV per atom on average, and a compound carries its elements' errors in proportion.", "The states at the Fermi level are averaged over about 0.1 eV.", "A label such as B1 counts that element's sites, in the structure's order.", "Our list of phases has no other structure of this formula, so none was compared."], "structure": {"cell": {"a": 3.412, "b": 19.599, "c": 3.116}, "sites": [["Sc", "4c", 0, 0.0701, 0.25], ["Ta", "4c", 0, 0.7963, 0.25], ["B", "4c", 0, 0.384, 0.25], ["B", "4c", 0, 0.4773, 0.25], ["B", "4c", 0, 0.666, 0.25]], "relaxed_in": "r²SCAN", "before_relaxation": {"source": "a calculated one from the Alexandria database", "space_group": "Cmcm", "cell": {"a": 3.419, "b": 19.649, "c": 3.125}, "sites": [["Sc", "4c", 0, 0.0697, 0.25], ["Ta", "4c", 0, 0.7966, 0.25], ["B", "4c", 0, 0.3842, 0.25], ["B", "4c", 0, 0.4774, 0.25], ["B", "4c", 0, 0.6657, 0.25]]}}, "values": {"formation_energy_eV_per_atom": -0.886, "energy_above_hull_meV_per_atom": 16, "cohesive_energy_eV_per_atom": 7.0, "band_gap_eV": 0.0, "states_at_fermi_level_per_eV_per_atom": 0.27, "unenhanced_sommerfeld_coefficient_mJ_per_K2_per_mol_of_atoms": 0.63, "density_g_per_cm3": 8.24, "volume_Å3_per_atom": 10.42, "magnetic_order": "none", "formation_energy_with_spin_orbit_eV_per_atom": -0.886, "band_gap_with_spin_orbit_eV": 0.0, "states_at_fermi_level_with_spin_orbit_per_eV_per_atom": 0.27, "dimensions_of_bonding": 3, "is_polar": false, "nearest_neighbours_Å": {"B–B": 1.79, "Ta–B": 2.42, "Sc–B": 2.48}, "neighbours": {"Sc": "12 B (4 at 2.48, 6 at 2.49 and 2 at 2.54 Å), 2 Ta at 3.05 Å and 6 Sc (2 at 3.12, 2 at 3.16 and 2 at 3.41 Å)", "Ta": "7 B (2 at 2.42, 4 at 2.43 and 1 at 2.55 Å), 8 Ta (4 at 2.94, 2 at 3.12 and 2 at 3.41 Å) and 2 Sc at 3.05 Å", "B1": "3 B (1 at 1.83 and 2 at 1.84 Å), 2 Ta at 2.42 Å and 4 Sc at 2.48 Å", "B2": "3 B (2 at 1.79 and 1 at 1.83 Å) and 6 Sc at 2.49 Å", "B3": "2 B at 1.84 Å (116° apart), 5 Ta (4 at 2.43 and 1 at 2.55 Å) and 2 Sc at 2.54 Å"}, "lowest_mixture_of_other_formulas": [{"formula": "ScTa2B4", "space_group": "Immm", "share_of_atoms": 0.525, "formation_energy_eV_per_atom": -0.898, "structure_is_from": "our own calculations"}, {"formula": "Sc2TaB6", "space_group": "P6/mmm", "share_of_atoms": 0.45, "formation_energy_eV_per_atom": -0.957, "structure_is_from": "Alexandria"}, {"formula": "Sc", "share_of_atoms": 0.025}], "energy_above_that_mixture_meV_per_atom": 16}, "notes_on_the_results": {"notes": ["The formation energy is relative to hcp Sc (ferromagnetic in r²SCAN, unlike the real metal; the moments lower it by about 40 meV per atom), bcc Ta and α-rhombohedral B.", "The relaxed crystal is itself among the listed phases, one from Alexandria.", "No lower state came from starting with parallel or opposed spins."]}, "run_times": {"relaxation_and_ground_state": ["The learned potential PET-MAD, first guess at the structure, which DFT may not use (10 atoms): 13 s on 4 vCPUs (AMD EPYC).", "r²SCAN single point, 9 runs: from 5 s (10 atoms, 324 k-points, light settings) to 50 s (20 atoms, 160 k-points, spin-polarised, light settings) on 4 vCPUs, summing to 3.2 min.", "r²SCAN single point, 3 runs (20 atoms, spin-polarised, light settings): from 10 s (160 k-points) to 13 s (162 k-points) on 16 vCPUs (AMD EPYC), summing to 34 s.", "r²SCAN relaxation (10 atoms, 336 k-points, 6 steps): 14 s on 4 vCPUs (Intel Xeon 6975P-C).", "r²SCAN single point with band energies (10 atoms, 440 k-points, bands at 345 k-points): 10 s on 16 vCPUs (AMD EPYC).", "r²SCAN single point with density of states (10 atoms, 243 k-points, 1,944-point k-mesh for the density of states): 11 s on 4 vCPUs (Intel Xeon 6975P-C).", "r²SCAN+SOC single point with density of states (10 atoms, 243 k-points, 1,944-point k-mesh for the density of states): 42 s on 4 vCPUs (Intel Xeon 6975P-C).", "Together these used 30 vCPU-minutes."]}}